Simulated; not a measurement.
{"formula": "Mg2Mn3ScS8", "space_group": "C2/m", "property": "electric field gradients and quadrupole couplings", "method": {"name": "r²SCAN", "program": "dft", "known_error": "In our tests on 74 crystals, none a known magnet or with a U, 83 quadrupole couplings lay typically 10% from the measured ones, but small ones can be far off, and in four salts with nearly degenerate d orbitals Fe's Mössbauer splittings were mostly 1.6 to 3 times too large."}, "notes": ["The gradients are for atoms at rest. Vzz is the tensor's principal value of largest size. A coupling is the size of eQVzz/h, for the isotope's tabulated quadrupole moment Q (Stone, IAEA, INDC(NDS)-0833, 2021). A site's number counts its element's sites in the structure's order.", "The gradients are those of the magnetic state, whose order, uneven filling of the orbitals or slight distortion can give a site a gradient or an asymmetry that the structure's symmetry forbids. Where it makes a site's atoms differ, the largest is given. An NQR line leaves out the hyperfine field of that order, which would split it.", "The remaining notes are on the crystal's structure and ground state.", "r²SCAN can give a metal moments that are too large, or that the real one lacks, and can choose the wrong order."], "caution": "Some of these results are doubtful; see the notes after them.", "structure": {"cell": {"a": 12.43, "b": 7.504, "c": 7.506, "beta": 127.13}, "sites": [["Mg", "4i", 0.376, 0, 0.6318], ["Mn", "2a", 0, 0, 0], ["Mn", "4e", 0.25, 0.25, 0], ["Sc", "2c", 0, 0, 0.5], ["S", "4i", 0.2367, 0, 0.2243], ["S", "4i", 0.2551, 0, 0.7937], ["S", "8j", 0.0114, 0.2298, 0.7651]], "relaxed_in": "r²SCAN", "starting_structure": "a calculated one from the Alexandria database"}, "values": {"sites": {"Mg": {"Vzz_1e21_V_per_m2": 0.42, "asymmetry": 0.51, "isotope": "25Mg", "quadrupole_coupling_size_MHz": 2.02, "highest_NQR_line_MHz": 0.58}, "Mn1": {"Vzz_1e21_V_per_m2": 1.29, "asymmetry": 0.34, "isotope": "55Mn", "quadrupole_coupling_size_MHz": 10.3, "highest_NQR_line_MHz": 3.02}, "Mn2": {"Vzz_1e21_V_per_m2": -1.31, "asymmetry": 0.89, "isotope": "55Mn", "quadrupole_coupling_size_MHz": 10.5, "highest_NQR_line_MHz": 2.83}, "Sc": {"Vzz_1e21_V_per_m2": -1.34, "asymmetry": 0.12, "Vzz_axis": "at 26° to its shortest bond (to S)", "isotope": "45Sc", "quadrupole_coupling_size_MHz": 7.13, "highest_NQR_line_MHz": 1.53}, "S1": {"Vzz_1e21_V_per_m2": 3.48, "asymmetry": 0.27, "isotope": "33S", "quadrupole_coupling_size_MHz": 5.85, "highest_NQR_line_MHz": 2.96}, "S2": {"Vzz_1e21_V_per_m2": -6.42, "asymmetry": 0.64, "isotope": "33S", "quadrupole_coupling_size_MHz": 10.8, "highest_NQR_line_MHz": 5.74}, "S3": {"Vzz_1e21_V_per_m2": -5.08, "asymmetry": 0.96, "isotope": "33S", "quadrupole_coupling_size_MHz": 8.52, "highest_NQR_line_MHz": 4.86}}}, "ground_state": {"method": "r²SCAN", "program": "dft", "energy_above_hull_meV_per_atom": 64, "magnetic_order": "ferrimagnetic"}, "notes_on_the_results": {"notes": ["At Mg, Mn1, Mn2, S1, S2 and S3, a coarser mesh of k-points may change the gradient by up to a quarter, or by 0.04 × 10²¹ V/m² where it is small.", "Where the asymmetry is near 1, Vzz's sign and axis say little.", "The remaining notes are on the crystal's structure and ground state.", "The crystal's relaxation began in space group R-3m with 14 atoms in the primitive cell, and didn't keep that symmetry.", "Against the structure on which the magnetic orders were first compared, the lowest one's relaxation strains the crystal by up to 4.7% and shifts atoms by up to 0.12 Å.", "The ground state's bands, in r²SCAN, touch or overlap only slightly, and that functional can close a real gap."]}, "run_times": {"this_property": ["r²SCAN single point with electric field gradients, 2 runs (14 atoms, spin-polarised): 25 s (320 k-points) and 82 s (9×9×9 k-mesh) on 16 vCPUs (AMD EPYC)."]}}